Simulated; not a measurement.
{"formula": "Sc5Co2", "space_group": "C2/c", "property": "Bader charges", "method": {"name": "r²SCAN, with Bader's analysis of the density", "program": "our DFT code", "known_error": "In our tests on over 100 crystals, our DFT code's and VASP's mean charges of an element differed by 0.01 e in the median, and by about 0.3 e at most, in perchlorates, where our DFT code's match a calculation with all the electrons."}, "notes": ["Sites are numbered by element in the order of the structure's list, and are given only where an element's atoms differ by 0.05 e or more.", "A Bader charge is not an oxidation state: in a salt it's usually smaller, and in an alloy it also counts how the atoms share the space.", "Our own script averages the atoms' charges, and gives any maximum of the density on a bond between two like atoms of a non-metal or metalloid to those atoms.", "Electrons between the atoms, as in an electride, count as an atom's unless the density has a maximum there.", "The remaining notes are on the crystal's structure and ground state.", "r²SCAN puts the magnetic metals Cr, Fe and Co too low in energy beside many of their compounds, so one that has been made can seem unstable, most of all where that element is among its competing phases."], "values": {"mean_charges_e": {"Sc": 1.17, "Co": -2.94}, "charges_of_unlike_sites_e": {"Sc1": 1.26, "Sc2": 1.23, "Sc3": 1.08}, "mean_basin_volumes_Å3": {"Sc": 14.5, "Co": 32.4}}, "structure": {"cell": {"a": 14.677, "b": 5.906, "c": 6.383, "beta": 96.29}, "sites": [["Sc", "4e", 0, 0.0719, 0.25], ["Sc", "8f", 0.0933, 0.3824, 0.913], ["Sc", "8f", 0.2182, 0.0659, 0.3166], ["Co", "8f", 0.1112, 0.2187, 0.5699]], "relaxed_in": "r²SCAN", "starting_structure": "a calculated one from the Alexandria database"}, "ground_state": {"method": "r²SCAN", "program": "our DFT code", "energy_above_hull_meV_per_atom": 38, "magnetic_order": "none"}, "run_times": {"this_property": ["Our DFT code, r²SCAN single point with Bader charges (14 atoms, 360 k-points): 29 s on 16 vCPUs (AMD EPYC)."]}}